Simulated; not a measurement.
{"formula": "CsIrP", "space_group": "P4/nmm", "property": "Bader charges", "method": {"name": "r²SCAN+rVV10, with Bader's analysis of the density", "program": "our DFT code", "known_error": "In our tests on over 100 crystals, our DFT code's and VASP's mean charges of an element differed by 0.01 e in the median, and by about 0.3 e at most, in perchlorates, where our DFT code's match a calculation with all the electrons."}, "notes": ["A Bader charge is not an oxidation state: in a salt it's usually smaller, and in an alloy it also counts how the atoms share the space.", "Our own script averages the atoms' charges, and gives any maximum of the density on a bond between two like atoms of a non-metal or metalloid to those atoms.", "The values leave out spin–orbit coupling."], "caution": "Some of these results are doubtful; see the notes after them.", "structure": {"origin_choice": 2, "cell": {"a": 3.959, "c": 11.815}, "sites": [["Cs", "2c", 0.25, 0.25, 0.284], ["Ir", "2a", 0.75, 0.25, 0], ["P", "2c", 0.25, 0.25, 0.8928]], "relaxed_in": "r²SCAN+rVV10", "starting_structure": "a calculated one from the Alexandria database"}, "values": {"mean_charges_e": null}, "ground_state": {"method": "r²SCAN+rVV10", "program": "our DFT code", "energy_above_hull_meV_per_atom": 0, "magnetic_order": "ferromagnetic", "kind_of_order_is_decided_in_this_method": false}, "notes_on_the_results": {"notes": ["A run for this analysis departs from the ground state's: a moment differs by 0.25 μB. So one of the two isn't converged, or they are in different states. For that reason its figures, which follow, don't count as the crystal's values.", "Bader charges, in e, as each element's mean: Cs +0.50, Ir −0.31 and P −0.19.", "The atoms' regions have mean volumes, in Å³, of: Cs 53.4, Ir 19.0 and P 20.2.", "The remaining notes are on the crystal's structure and ground state.", "The magnetic order is undecided, since no order with opposed spins was tried. DFT often gives a metal weak moments that the real one lacks, so this one's may not be real."]}, "run_times": {"this_property": ["Our DFT code, r²SCAN+rVV10 single point with Bader charges (6 atoms, 486 k-points, spin-polarised): 1.9 min on 4 vCPUs (Intel Xeon)."]}}